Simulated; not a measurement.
{"formula": "Sr2CuO2Se", "space_group": "P4/mmm", "property": "a calculation that gave no result", "of": {"calculation": "a calculation of field gradients", "settings": {"element": "Cu", "spin_orbit": false}}, "method": {"name": "a calculation of field gradients, for the crystal as relaxed in r²SCAN", "program": "dft"}, "notes": ["The remaining notes are on the crystal's structure and ground state.", "r²SCAN binds monovalent Cu in oxides too weakly against divalent Cu and the metal, by about 0.1 eV for each Cu atom in our test against measurement. So it makes Cu₂O unstable against CuO and Cu, though the real one is stable.", "r²SCAN can choose the wrong magnetic order, or give one to a crystal that really has none."], "caution": "The crystal's structure or ground state is in some doubt; see the notes after the results.", "structure": {"cell": {"a": 3.917, "c": 6.933}, "sites": [["Sr", "2g", 0, 0, 0.2421], ["Cu", "1c", 0.5, 0.5, 0], ["O", "2f", 0, 0.5, 0], ["Se", "1d", 0.5, 0.5, 0.5]], "relaxed_in": "r²SCAN", "starting_structure": "a calculated one from the Materials Project"}, "ground_state": {"method": "r²SCAN", "program": "dft", "energy_above_hull_meV_per_atom": 24, "magnetic_order": "antiferromagnetic"}, "notes_on_the_results": {"notes": ["The electrons settled in another state when they were calculated again.", "The remaining notes are on the crystal's structure and ground state.", "Without a U, the gap in r²SCAN of a compound with moments on an open d shell can be several times too narrow."]}, "run_times": {"this_calculation": ["r²SCAN single point with electric field gradients (12 atoms, 200 k-points, spin-polarised): 61 s on 4 vCPUs (AMD EPYC)."]}}